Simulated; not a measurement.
{"reaction": "Si(NMe2)4 → SiH(NMe2)3 + MeN=CH2", "what": "β-Hydride elimination from NMe2 in tetrakis(dimethylamino)silane, in the gas", "ligands": {"NMe2": "dimethylamido"}, "about": "Each species is calculated as one uncharged molecule in vacuum, in its lowest form found, whatever its form in a real solid, liquid or vapour. Molecules are chosen to fill series, and some have never been made.", "series": ["β-Hydride elimination from NMe2 in M(NMe2)4, in the gas", "β-Hydride elimination from X in Si(NMe2)3X, in the gas", "β-Hydride elimination from X in SiX4, in the gas", "β-Hydride elimination from NMe2 in Si(NMe2)3Z, in the gas", "β-Hydride elimination from NMe2 in Si(NMe2)Z3, in the gas"], "method": {"program": "The DFT code, in Gaussian basis sets, with all electrons and scalar relativity (X2C).", "structures": "Shapes, conformers and spins were searched with the learned potential OrbMol-v2. The lowest few of each spin were then relaxed in PBE0-D3(BJ), which also gave the harmonic vibrations. That used x2c-TZVPPall on C and H, and the energies' basis on other atoms.", "energies": "Single points on those structures, each with a search for lower electronic states, in x2c-TZVPPall (quadruple zeta from K on) with added diffuse functions, and with no counterpoise correction. Open shells are unrestricted, and so is a singlet where that lowers it. Each species has the spin that is lowest in ωB97M-V, which is the main method. ωB97M(2) is a double hybrid.", "CCSD(T)": "On restricted Hartree–Fock orbitals, in x2c-TZVPPall, plus MP2's change on going to x2c-QZVPPall with added diffuse functions. Hf to Hg instead have cc-pwCVTZ-PP and cc-pwCVQZ-PP, with core potentials. The valence is correlated, with any shells just under it, and the rest is frozen. It isn't extrapolated to a complete basis.", "thermal_terms": "An ideal gas at 1 bar, of rigid rotors with PBE0-D3(BJ)'s unscaled harmonic vibrations. The entropy of modes under about 100 cm⁻¹ is damped by Grimme's formula. Only one conformer counts, so entropies and free energies of floppy molecules are rough. All the methods share these terms, and the spin–orbit shift.", "charges_and_bond_orders": "Intrinsic charges and spin populations come from the DFT code's own form of intrinsic atomic orbitals, and bond orders are Wiberg–Mayer indices in similar orbitals.", "spin_orbit_coupling": "Only degenerate radicals' first-order lowering is counted, from their PBE0 orbitals, or for a free atom from the DFT code's built-in PBE atom."}, "check_against_measurements": "This kind of step is unchecked, as the check had no such case. On 16 measured enthalpies of reductive elimination (of H2, CH4, SiH4 or a halogen, mostly from groups 13 and 14), ωB97M-V is off by a mean of 11 kJ/mol (3.7%), and passes the marks that were set beforehand.", "check_of_the_search": "Of 139 random reactions that were searched again, with 2.5 times the effort and other random starts, 0 of 263 species and 2 of 32 saddles came out over 4 kJ/mol lower. The largest fall in a barrier was 41 kJ/mol (13%). The reaction enthalpies moved by a mean of 0.1 kJ/mol (0.04%). That leaves out 1 whose repeat hadn't ended.", "products_less_reactants": {"enthalpy_at_298_K_kJ_per_mol": {"ωB97M-V": 167.6, "PBE0-D3(BJ)": 172.3, "r²SCAN-D4": 165.7, "ωB97M(2)": 164.2, "CCSD(T)": 161.2}, "agreement": "The 5 values agree on its sign. They span 11 kJ/mol, or 7% of ωB97M-V's.", "its_parts_kJ_per_mol": {"ωB97M-V electronic energy": 183.1, "spin–orbit shift": 0.0, "PBE0-D3(BJ) zero-point energy": -16.8, "heating to 298 K": 1.3}, "PBE0-D3(BJ)_entropy_at_298_K_J_per_mol_K": 192, "ωB97M-V_Gibbs_energy_at_1_bar_kJ_per_mol": {"298 K": 110, "500 K": 71, "700 K": 33}, "D3(BJ)_dispersion's_part_of_PBE0's_value_kJ_per_mol": 24.1}, "barrier": {"path": "One step, in the reactant's spin, in which a hydrogen moves from the ligand's β carbon to the centre, through a four-membered ring. No other mechanism was searched, and one may be faster.", "search": "It's the lowest found in 40 tries with the learned potential OrbMol-v2, refined in PBE0-D3(BJ). Only the potential's own saddle, which lies close by, was followed downhill to both sides.", "check_against_measurements": "This reaction counts as unchecked, as the check had too few cases like it. A check on 9 measured activation energies (of β-hydride elimination from alkyls of B, Al and Ga, and of the decay of SiH4, Si2H6 and GeH4) missed its marks, as only 5 gave a saddle in PBE0. With ωB97M-V added for such saddles, 9 of the same cases give one, and ωB97M-V is off by a mean of 10 kJ/mol (6.3%), and most on Si2H6, whose saddle lies under its products. Its changes between like molecules are 83% off, and too few are clear for a verdict.", "from_the_separate_reactants_to_the_saddle_without_tunnelling": {"enthalpy_at_298_K_kJ_per_mol": {"ωB97M-V": 333.8, "PBE0-D3(BJ)": 324.2, "r²SCAN-D4": 314.7, "ωB97M(2)": 335.3, "CCSD(T)": 334.8}, "agreement": "The 5 values agree on its sign. They span 21 kJ/mol, or 6% of ωB97M-V's.", "its_parts_kJ_per_mol": {"ωB97M-V electronic energy": 348.5, "spin–orbit shift": 0.0, "PBE0-D3(BJ) zero-point energy": -12.2, "heating to 298 K": -2.5}, "PBE0-D3(BJ)_entropy_at_298_K_J_per_mol_K": -6, "ωB97M-V_Gibbs_energy_at_1_bar_kJ_per_mol": {"298 K": 336, "500 K": 336, "700 K": 336}, "D3(BJ)_dispersion's_part_of_PBE0's_value_kJ_per_mol": -2.3}, "saddle_in_PBE0-D3(BJ)": {"imaginary_wavenumber_cm⁻¹": 572, "breaking": [{"bond": "C–H", "length_Å": 1.458, "order": 0.39}, {"bond": "Si–N", "length_Å": 2.252, "order": 0.26}], "forming": [{"bond": "Si–H", "length_Å": 1.653, "order": 0.36}], "moving_hydrogen's_intrinsic_charge_e": -0.1, "centre's_intrinsic_charge_e": 1.4, "atoms_Å": "Si 0.000 0.000 0.000; C -1.391 -0.181 1.831; N -0.125 -0.180 2.241; C 0.209 1.014 2.981; H -1.803 -1.126 1.477; H -1.474 0.508 0.549; H -2.140 0.481 2.287; H 0.183 1.926 2.364; H 1.211 0.928 3.402; H -0.487 1.168 3.816; C 0.295 0.611 -2.701; N -0.594 0.471 -1.576; C -1.974 0.452 -1.970; H 0.170 -0.202 -3.432; H 0.116 1.554 -3.235; H 1.334 0.603 -2.370; H -2.218 -0.405 -2.618; H -2.626 0.400 -1.096; H -2.239 1.360 -2.528; C 2.530 0.698 0.874; N 1.317 1.067 0.192; C 1.299 2.441 -0.232; H 2.741 1.366 1.717; H 3.388 0.751 0.190; H 2.464 -0.318 1.259; H 0.369 2.666 -0.752; H 2.134 2.656 -0.914; H 1.393 3.123 0.625; C -0.003 -2.433 -1.299; N 0.280 -1.691 -0.091; C 0.920 -2.540 0.888; H -0.608 -3.319 -1.070; H 0.920 -2.787 -1.779; H -0.548 -1.828 -2.018; H 1.026 -2.013 1.832; H 0.317 -3.440 1.066; H 1.904 -2.877 0.534"}}, "rates": {"method": "Transition-state theory for this one path, with no tunnelling or recrossing. It's capped where the step or its reverse would outrun the collisions of hard spheres 5 Å across. It's the forward rate alone, in the high-pressure limit, so a small molecule at a reactor's pressure can be far slower, and a surface far faster. The rates aren't checked against measurements, and an error of 10 kJ/mol changes one 8-fold at 300 °C. The methods share their entropies, whose error can be tenfold too, and isn't in the spread.", "200 °C": {"log10_of_the_rate_per_s": {"ωB97M-V": -24.1, "PBE0-D3(BJ)": -23.0, "r²SCAN-D4": -22.0, "ωB97M(2)": -24.3, "CCSD(T)": -24.2}, "spread_across_methods_in_powers_of_ten": 2.3, "in_ωB97M-V": {"set_by": "the saddle", "ΔH_kJ_per_mol": 333, "log10_of_the_prefactor_of_exp(−ΔH/RT)_per_s": 12.7}}, "300 °C": {"log10_of_the_rate_per_s": {"ωB97M-V": -17.6, "PBE0-D3(BJ)": -16.7, "r²SCAN-D4": -15.8, "ωB97M(2)": -17.7, "CCSD(T)": -17.7}, "spread_across_methods_in_powers_of_ten": 1.9, "in_ωB97M-V": {"set_by": "the saddle", "ΔH_kJ_per_mol": 333, "log10_of_the_prefactor_of_exp(−ΔH/RT)_per_s": 12.8}}, "400 °C": {"log10_of_the_rate_per_s": {"ωB97M-V": -13.0, "PBE0-D3(BJ)": -12.2, "r²SCAN-D4": -11.5, "ωB97M(2)": -13.1, "CCSD(T)": -13.0}, "spread_across_methods_in_powers_of_ten": 1.6, "in_ωB97M-V": {"set_by": "the saddle", "ΔH_kJ_per_mol": 333, "log10_of_the_prefactor_of_exp(−ΔH/RT)_per_s": 12.9}}}, "species": [{"species": "Si(NMe2)4", "name": "tetrakis(dimethylamino)silane", "formula": "C8H24N4Si", "spin": "singlet", "starts_relaxed": {"by the learned potential": 32, "by DFT, until clearly higher": 1}, "in_PBE0-D3(BJ)": {"bonds_to_the_centre": [{"ligand": "NMe2", "count": 4, "distances_Å": {"Si–N": 1.72}, "bond_order": 0.81, "relaxed_force_constant_N_per_m": 415, "ligand's_intrinsic_charge_e": -0.37}], "angles_degrees": {"N–Si–N": [104, 105, 112]}, "centre's_charge_e": {"intrinsic": 1.48, "Bader": 3.15}, "dipole_moment_D": 0.0, "highest_filled_level_eV": -5.83, "orbital_gap_eV": 5.56, "zero_point_energy_kJ_per_mol": 872.4, "entropy_at_298_K_J_per_mol_K": 561, "strongest_harmonic_infrared_bands_[cm⁻¹,km/mol]": [[1024, 586], [1240, 153], [1332, 280], [2972, 843], [3007, 400]], "atoms_Å": "Si 0.000 0.000 0.000; C -1.850 -1.029 1.787; N -0.995 0.062 1.402; C -1.257 1.271 2.139; H -1.769 -1.229 2.863; H -1.569 -1.940 1.259; H -2.910 -0.827 1.572; H -2.298 1.609 2.023; H -0.603 2.073 1.799; H -1.086 1.124 3.214; C -0.376 0.290 -2.747; N -0.830 0.545 -1.405; C -1.888 1.519 -1.343; H -1.187 -0.112 -3.369; H -0.014 1.203 -3.243; H 0.438 -0.435 -2.742; H -2.737 1.213 -1.968; H -2.251 1.626 -0.321; H -1.566 2.510 -1.694; C 2.005 0.993 1.662; N 1.346 1.000 0.383; C 2.079 1.722 -0.624; H 2.123 2.012 2.054; H 3.012 0.552 1.607; H 1.426 0.418 2.385; H 1.511 1.766 -1.553; H 3.053 1.261 -0.844; H 2.273 2.753 -0.303; C -0.372 -2.553 -1.054; N 0.478 -1.608 -0.380; C 1.659 -2.211 0.180; H -0.700 -3.365 -0.388; H 0.150 -3.024 -1.899; H -1.261 -2.056 -1.443; H 2.308 -1.451 0.614; H 1.422 -2.944 0.965; H 2.233 -2.738 -0.593"}}, {"species": "SiH(NMe2)3", "name": "tris(dimethylamino)silane (3DMAS)", "formula": "C6H19N3Si", "spin": "singlet", "starts_relaxed": {"by the learned potential": 32, "by DFT, until clearly higher": 3}, "in_PBE0-D3(BJ)": {"bonds_to_the_centre": [{"ligand": "H", "count": 1, "distances_Å": {"Si–H": 1.49}, "bond_order": 0.85, "relaxed_force_constant_N_per_m": 272, "ligand's_intrinsic_charge_e": -0.19}, {"ligand": "NMe2", "count": 3, "distances_Å": {"Si–N": 1.72}, "bond_order": 0.83, "relaxed_force_constant_N_per_m": 409, "ligand's_intrinsic_charge_e": -0.37}], "angles_degrees": {"H–Si–N": [104, 118], "N–Si–N": [106, 120]}, "centre's_charge_e": {"intrinsic": 1.27, "Bader": 3.05}, "dipole_moment_D": 0.65, "highest_filled_level_eV": -5.84, "orbital_gap_eV": 5.58, "zero_point_energy_kJ_per_mol": 676.4, "entropy_at_298_K_J_per_mol_K": 493, "strongest_harmonic_infrared_bands_[cm⁻¹,km/mol]": [[1024, 388], [1248, 169], [1331, 208], [2979, 543], [3016, 316]], "atoms_Å": "Si 0.000 0.000 0.000; H -1.024 0.821 -0.705; C -0.105 -2.627 0.868; N -0.744 -1.541 0.170; C -1.816 -1.969 -0.690; H -0.821 -3.164 1.503; H 0.692 -2.250 1.511; H 0.335 -3.361 0.178; H -1.476 -2.673 -1.464; H -2.604 -2.472 -0.115; H -2.267 -1.111 -1.192; C 1.424 1.523 1.830; N 0.462 0.478 1.583; C -0.320 0.158 2.751; H 0.942 2.440 2.196; H 2.155 1.215 2.589; H 1.965 1.768 0.916; H -1.063 -0.602 2.516; H -0.846 1.041 3.141; H 0.318 -0.223 3.560; C 1.340 0.556 -2.359; N 1.406 0.160 -0.977; C 2.662 -0.445 -0.613; H 2.116 1.296 -2.594; H 1.482 -0.294 -3.043; H 0.372 1.007 -2.580; H 2.868 -1.353 -1.198; H 3.498 0.248 -0.779; H 2.662 -0.717 0.443"}}, {"species": "MeN=CH2", "name": "N-methylmethanimine", "formula": "C2H5N", "smiles": "C=NC", "spin": "singlet"}], "run_times": ["search over shapes, conformers and spins, with the learned potential OrbMol-v2, 3 runs (8 to 37 atoms): 23 to 186 s each on 4 vCPUs (AMD EPYC).", "PBE0-D3(BJ) relaxations and vibrations, in the DFT code, 2 runs (29 to 37 atoms): 75 to 152 s each on 16 vCPUs (AMD EPYC).", "single points in four functionals, with PBE0's charges and bond orders, in the DFT code, 3 runs (29 to 37 atoms): 69 to 115 s each on 16 vCPUs (AMD EPYC).", "PBE0-D3(BJ) relaxations and vibrations, in the DFT code (8 atoms): 34 s on 4 vCPUs (AMD EPYC).", "single points in four functionals, with PBE0's charges and bond orders, in the DFT code (8 atoms): 23 s on 4 vCPUs (AMD EPYC).", "CCSD(T) in a triple-zeta basis, and MP2 in a quadruple-zeta one, in the DFT code, 2 runs (29 to 37 atoms): 32 to 59 s each on one H200.", "CCSD(T) in a triple-zeta basis, and MP2 in a quadruple-zeta one, in the DFT code (8 atoms): 6 s on 8 vCPUs (AMD EPYC).", "search for the saddle point, with the learned potential OrbMol-v2 (37 atoms): 942 s on 4 vCPUs (AMD EPYC).", "PBE0-D3(BJ) saddle search and vibrations, in the DFT code (37 atoms): 136 s on 16 vCPUs (AMD EPYC).", "CCSD(T) in a triple-zeta basis, and MP2 in a quadruple-zeta one, in the DFT code (37 atoms): 77 s on one H100."]}